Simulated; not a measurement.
{"formula": "CaY2O4", "space_group": "Cmcm", "property": "point defect", "of": {"defect": "Y vacancy"}, "method": {"name": "HSE06 supercell at one k-point, with the atoms held where r²SCAN left them after a search in PBEsol, and corrected for its size", "program": "VASP 6.6.1, with our DFT code for the band gap and the permittivities, and pydefect 0.10.1 for the correction", "known_error": "This sort of defect wasn't checked systematically, but donors' levels deeper than 0.1 eV were 0.3 eV from measured ones on average, and anion vacancies' 0.5 eV; it binds localised holes less deeply than our study in r²SCAN, by up to 2 eV in the widest gaps."}, "notes": ["Charges from +3 to −3 were calculated, in a supercell of 70 atoms whose images lie 9.9 Å apart. There, at one mean-value k-point, away from Γ, VASP relaxed 50 defect structures with PBEsol, and then, with r²SCAN, the best at each charge that the defect held. A relaxation stops, often at its first step in the second functional, once it is predicted to gain under 4 meV more in the first or 8 meV in the second, and that gain is counted. One that runs out of steps may have up to 50 meV left. The size correction (after Kumagai and Oba) uses a static permittivity of 17 to 45 by axis.", "At a charge of −1 or above, the vacancy's holes can bond the anions around it in many ways. So further starting structures brought those anions together, or moved one towards the empty site. The most promising new structures, if any, were also relaxed in r²SCAN, and count where it finds them clearly lower. A still lower one isn't ruled out.", "Only the nearest neighbours are listed, so longer bonds may be left out.", "The remaining notes are on the crystal's structure and ground state.", "The gap in r²SCAN is typically 20 to 30% too narrow, by our tests."], "caution": "Some of these results are doubtful; see the notes after them.", "values": {"host_band_gap_eV": 4.72, "stable_charges": [3, 2, 1, -2, -3], "transition_levels": [{"charges": "+3/+2", "above_valence_band_eV": 0.48, "below_conduction_band_eV": 4.24}, {"charges": "+2/+1", "above_valence_band_eV": 0.87, "below_conduction_band_eV": 3.85}, {"charges": "+1/-2", "above_valence_band_eV": 1.26, "below_conduction_band_eV": 3.46}, {"charges": "-2/-3", "above_valence_band_eV": 1.51, "below_conduction_band_eV": 3.22}]}, "structure": {"cell": {"a": 3.299, "b": 10.991, "c": 10.884}, "sites": [["Ca", "4c", 0, 0.1122, 0.25], ["Y", "8f", 0, 0.3677, 0.0745], ["O", "4a", 0, 0, 0], ["O", "4c", 0, 0.4673, 0.25], ["O", "8f", 0, 0.2673, 0.6133]], "relaxed_in": "r²SCAN", "starting_structure": "a calculated one from the Materials Project"}, "ground_state": {"method": "r²SCAN", "program": "our DFT code", "energy_above_hull_meV_per_atom": 74, "magnetic_order": "none"}, "notes_on_the_results": {"notes": ["VASP then ran HSE06 on eight of the defect's structures and on the perfect cell, with the atoms held. Those are the states that were stable in r²SCAN or might become so, and the hybrid hasn't tested any other charge. The valence-band top is the perfect cell's highest level, moved by r²SCAN's step from its k-point to the true top, and the gap of 4.7 eV is HSE06's by our DFT code.", "As the Fermi level rises through the gap, the defect's charge goes from +3 to +2, then +1, then −2, then −3. (+3/+2) lies 0.48 eV above the valence-band top and 4.24 eV below the conduction-band bottom. (+2/+1) lies 0.87 eV above the valence-band top and 3.85 eV below the conduction-band bottom. (+1/−2) lies 1.26 eV above the valence-band top and 3.46 eV below the conduction-band bottom. It takes more than one electron at once (negative U), and there the charge 0 lies 0.13 eV higher and −1 lies 0.16 eV higher. (−2/−3) lies 1.51 eV above the valence-band top and 3.22 eV below the conduction-band bottom.", "Counting from the valence-band top, the study from r²SCAN's energies, in the same gap, has (+3/+2) at 0.36 eV; (+2/+1) at 0.92 eV; (+1/−2) unsettled at 1.04 eV; (−2/−3) at 1.88 eV. That study's energy at a charge of −2 isn't plain r²SCAN's, whose self-interaction tends to spread a carrier. The trapped hole's energy is taken from its orbital, as calculated in the same structure without that carrier.", "At a charge of −3, its 6 nearest O (at first 2.20 to 2.34 Å away) move about 0.25 Å outwards. At a charge of −2, with one unpaired electron and 86% of the atoms' spin on one O, its 6 nearest O (at first 2.20 to 2.34 Å away) move about 0.25 Å outwards. At a charge of +1, one O atom nearby moves 2.1 Å, into the empty site, and then has 2 O at 1.49 Å. At a charge of +2, with one unpaired electron and 64% of the atoms' spin on one O, one O atom nearby moves 2.1 Å, into the empty site, and then has 2 O at 1.42 Å. At a charge of +3, one O atom nearby moves 2.2 Å, into the empty site, and then has 1 O at 1.38 Å, while one other O atom moves 1.4 Å towards the site, and 4 atoms have between them formed 2 O–O bonds of 1.39 Å.", "At a charge of +3, HSE06 leaves a force of 1.2 eV/Å, net of any in the perfect cell, on an atom, so that state might gain up to some tenths of an eV by relaxing. With self-interaction taken out, the study in r²SCAN traps a hole 1.88 eV from the valence-band top, at a charge of −2. Methods can differ by half an eV or more on such a carrier, even on one structure.", "In the study in r²SCAN, the last hole at a charge of +3 is bound hardly more deeply, if at all, than one that traps itself in the perfect crystal, which gains 0.55 eV with its self-interaction avoided. So it may belong or pass to the host, and that charge may not be stable. HSE06 often makes so wide a gap too narrow, by a few tenths of an eV or, in the widest, by over 2 eV, so levels may lie further from one edge or both than is given, and one just inside the true gap may be missed.", "The remaining notes are on the crystal's structure and ground state.", "Another structure of this formula, one from the Materials Project in space group Fd-3m, lies 17 meV per atom below the crystal."]}, "run_times": {"this_property": ["Our DFT code, r²SCAN single point (14 atoms, 81 k-points): 7 s on 4 vCPUs (AMD EPYC).", "Our DFT code, HSE06 single point (14 atoms, 24 k-points): 10 s on 16 vCPUs (AMD EPYC).", "Our DFT code, r²SCAN single point with band energies (14 atoms, 96 k-points, bands at 4 k-points): 7 s on 4 vCPUs (AMD EPYC).", "Our DFT code, r²SCAN DFPT Γ-point phonons, permittivity and Born charges with their ground state (14 atoms, 81 k-points, further k-points of its own for the field's response): 35 s on 16 vCPUs (AMD EPYC).", "pydefect, finite-size charge corrections, 69 runs: 2 to 4 s each on 4 vCPUs, summing to 3.3 min.", "Its runs, timed or not, include those on the perfect crystal, and the semilocal search for the defect's structures."]}}